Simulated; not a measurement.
{"formula": "NiCu3Au4", "space_group": "Pmmm", "property": "orbital make-up of the electronic states", "method": {"name": "r²SCAN, with Löwdin's projections of the states", "program": "our DFT code", "known_error": "In our tests on 61 crystals, our DFT code and VASP agreed within 0.05 eV on a centre and 1 point on a share nine times in ten, but another choice of orbitals often changes a share by 10 to 60% of itself, and typically moves a centre by 0.1 eV, or by 0.3 for an early metal's d and 0.7 for a metal's p."}, "notes": ["Our DFT code projects the states on free atoms' orbitals, made orthogonal by Löwdin's method, and our own script averages over energy, so counts and shares are approximate.", "A shell's centre is the mean energy of the middle 80% of its filled states, over all its element's atoms, and its marks are the means around their 10% and 90% points. Its count includes its share of the bonds, so a formally empty shell has one too.", "Energies are from the Fermi level, and states are counted down to −12 eV. A shell may have gaps between its marks, so its centre is a mean and needn't be a level. Weight in a distant band can pull a mark far out, and the centre too.", "Densities of states are of both spins, and are converged to about 5%, except beside narrow peaks and in dips. Those at the Fermi level are averaged over about 0.1 eV, so beside a steep edge they take in its tail.", "These states are calculated without spin–orbit coupling, which would split Au 5d."], "caution": "Some of these results are doubtful; see the notes after them.", "values": {"filled_shells": {"Ni 3d": {"electrons_per_atom": 9.0, "centre_eV": -0.96, "lower_mark_eV": -3.2, "upper_mark_eV": -0.4}, "Cu 3d": {"electrons_per_atom": 9.8, "centre_eV": -2.52, "lower_mark_eV": -4.6, "upper_mark_eV": -1.7}, "Au 5d": {"electrons_per_atom": 9.7, "centre_eV": -4.78, "lower_mark_eV": -6.4, "upper_mark_eV": -2.3}}, "states_at_the_fermi_level_per_eV_per_atom": 0.39, "mean_states_per_eV_per_atom_in_ranges_from_the_fermi_level": {"−1.5 to 0 eV": 0.97, "−0.3 to 0 eV": 0.45, "0 to 0.3 eV": 0.36, "0 to 1.5 eV": 0.29}, "shares_at_the_fermi_level_percent": {"Ni 3d": 33, "Au 5d": 13, "Cu 3d": 11, "the rest": 43}, "states_at_the_fermi_level_per_eV_per_atom_of_its_element": {"Ni 3d": 1.05, "Cu 3d": 0.11, "Au 5d": 0.1}}, "structure": {"cell": {"a": 3.405, "b": 4.105, "c": 8.214}, "sites": [["Ni", "1a", 0, 0, 0], ["Cu", "1c", 0, 0, 0.5], ["Cu", "2r", 0, 0.5, 0.247], ["Au", "1f", 0.5, 0.5, 0], ["Au", "1h", 0.5, 0.5, 0.5], ["Au", "2s", 0.5, 0, 0.2481]], "relaxed_in": "r²SCAN", "starting_structure": "a calculated one from the Alexandria database"}, "ground_state": {"method": "r²SCAN", "program": "our DFT code", "energy_above_hull_meV_per_atom": 36, "magnetic_order": "none"}, "notes_on_the_results": {"notes": ["Within 1.5 eV of the Fermi level the density of states, per eV and atom and averaged over about 0.1 eV, is highest (2.65) at −0.75 eV. It stays above half of that from −0.93 to −0.63 eV. Within 1.5 eV of the Fermi level it is lowest (0.26) at +0.55 eV.", "The rest of the states lies in shells that aren't named, such as most elements' outer s, or in no orbital, as between the atoms. At the Fermi level it is so large that the named shells are a poor description. Most metals' empty p shells aren't projected on, so their neighbours' counts and shares take in part of that weight."]}, "run_times": {"this_property": ["Our DFT code, r²SCAN single point with density of states (8 atoms, 450 k-points, 2,432-point k-mesh for the density of states): 25 s on 16 vCPUs (AMD EPYC)."]}}